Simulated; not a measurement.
{"formula": "Ti2FeNiPt2Al2", "space_group": "P-4m2", "property": "magnetocrystalline anisotropy and orbital moments", "method": {"name": "r²SCAN with spin–orbit coupling, in the projected form, by second variation, summed by tetrahedra", "program": "dft", "known_error": "On 20 ferromagnetic metals in our tests, given their measured structures and orders, it had the measured easy direction for 16 and the anisotropy constant within a factor of two for 10, but another order can reverse its sign. r²SCAN has no unique form for spins that can tilt. On 60 random magnets with small cells, in the DFT code but with smearing, older PAW data and coarser k-meshes, the spin–orbit part in its multicollinear form, which we trust less, differed from the projected form's by a median of 21%, and had the other sign for 6. In the projected form, second variation came within 10% of self-consistent runs for 56 of the 58 of those that had both."}, "notes": ["In the calculated order, spins are opposed in all of the Fe–Fe pairs at 4.28 Å and in none at 6.06 Å. The real crystal's pattern can be another.", "With so heavy an element, second variation can be a third off a self-consistent result.", "The anisotropy is for 0 K, and includes the dipolar energy. We haven't tested the orbital moments against measurements.", "An element's sites are numbered as they come in the structure.", "The remaining notes are on the crystal's structure and ground state.", "r²SCAN can give a metal moments that are too large, or that the real one lacks, and can choose the wrong order."], "values": {"anisotropy_constant_MJ_per_m3": -0.14, "anisotropy_energy_meV_per_magnetic_atom": -0.097, "easy_plane_at_right_angles_to": "c", "direction_is_clear_of_the_k_point_error": false, "orbital_moments_μB": {"spins along c": {"Fe": 0.018, "Pt2": 0.004}, "spins along a": {"Fe": 0.019, "Pt2": 0.014}}}, "structure": {"cell": {"a": 4.282, "c": 6.075}, "sites": [["Ti", "2g", 0, 0.5, 0.2488], ["Fe", "1a", 0, 0, 0], ["Ni", "1c", 0.5, 0.5, 0.5], ["Pt", "1b", 0.5, 0.5, 0], ["Pt", "1d", 0, 0, 0.5], ["Al", "2g", 0, 0.5, 0.7489]], "relaxed_in": "r²SCAN", "starting_structure": "a calculated one from the Open Quantum Materials Database"}, "ground_state": {"method": "r²SCAN", "program": "dft", "energy_above_hull_meV_per_atom": 0, "magnetic_order": "antiferromagnetic"}, "notes_on_the_results": {"notes": ["Spin–orbit coupling is added to the collinear state by second variation. In r²SCAN the spin moments within atomic spheres are Fe ±2.13, Pt2 ±0.05 μB.", "The spins come out lying in the plane at right angles to c. Along c they cost 0.097 meV per magnetic atom more, so K = −0.140 MJ/m³, to within about 0.074 from the k-points and how they are summed. K is too near its error, so which direction is easier isn't settled.", "In meV per magnetic atom, the energy along a less that along c is made of −0.066 from spin–orbit coupling in second variation with smearing, −0.038 from removing the smearing and +0.006 from the dipolar fields between the atoms (without a sample's shape). Half the change in each element's spin–orbit energy is Ti +0.029, Fe +0.051, Ni −0.019, Pt −0.141, Al −0.002. That splits what two elements cause together equally between them, and would add up to the first part if second order were exact. The shares leave out what removing the smearing adds, so they are at best a rough guide to which element causes the anisotropy.", "Orbital moments are means over a site's atoms, projected on orthogonalised (Löwdin) atomic orbitals, in second variation, and positive where parallel to the atom's spin.", "The dipolar part is summed over the spin density of the run without spin–orbit coupling. It leaves out each atom's field on itself, taking an atom to be all the points that lie nearest to it.", "In its projected form, r²SCAN sees the spin density only along the direction that is being tested, so a tilt of the spins away from that direction has no exchange field.", "The finest k-mesh has 1,728 points. The directions' energies are summed on it by tetrahedra, which have no smearing but converge more slowly with the k-mesh. The density, the spin and orbital moments and the elements' shares have a Gaussian smearing of 0.1 eV. The PAW data and the cutoff, of 627 eV, are the defaults of the DFT code."]}, "run_times": {"this_property": ["r²SCAN single point (16 atoms, 216 k-points, spin-polarised): 49 s on 8 vCPUs (Intel Xeon).", "NumPy and SciPy, dipolar sum over the spin density: 10 s on 8 vCPUs (Intel Xeon).", "r²SCAN single point with force-theorem magnetic anisotropy, continued from the converged state (16 atoms, 216 k-points, 1,728-point k-mesh for the non-self-consistent bands, spin-polarised): 7.5 min on 8 vCPUs (Intel Xeon).", "Together these used 68 vCPU-minutes."]}}